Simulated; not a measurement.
{"formula": "LaSbTe", "space_group": "Pnma", "property": "plasma frequency and Fermi velocity", "method": {"name": "r²SCAN+rVV10", "program": "The DFT code and BoltzTraP2 26.3.1", "known_error": "In our tests on 28 metals, its plasma frequencies missed the measured ones by 13% in the median and were mostly too high, most of all in the magnets Fe and FeSn, at 1.7 and 2.6 times the measured."}, "notes": ["The sums over the Fermi surface are at 300 K, without spin–orbit coupling. The plasma frequency is Drude's, unscreened. All electrons are taken to have one mean free path λ, which isn't calculated. Correlations that make electrons heavier are left out."], "caution": "Some of these results are doubtful; see the notes after them.", "values": {"plasma_frequency_eV": 0.63, "rms_fermi_velocity_1e5_m_per_s": 3.5, "resistivity_times_mean_free_path_1e-16_ohm_m2": 559, "lowest_plasma_frequency_eV": 0.34, "highest_plasma_frequency_eV": 0.81, "resistivity_times_mean_free_path_along_best_axis_1e-16_ohm_m2": 405, "resistivity_times_mean_free_path_along_worst_axis_1e-16_ohm_m2": 894}, "structure": {"cell": {"a": 19.326, "b": 4.393, "c": 4.422}, "sites": [["La", "4c", 0.1396, 0.25, 0.2364], ["Sb", "4c", 0.0013, 0.25, 0.723], ["Te", "4c", 0.3135, 0.25, 0.2378]], "relaxed_in": "r²SCAN+rVV10", "starting_structure": "a calculated one from the Materials Project"}, "ground_state": {"method": "r²SCAN+rVV10", "program": "dft", "energy_above_hull_meV_per_atom": 0, "magnetic_order": "none"}, "notes_on_the_results": {"notes": ["The plasma frequency is 0.81 eV along b, 0.64 along c and 0.34 along a, with a root mean square of 0.63. On their own k-mesh, these sums have 0.039 states per eV and atom at the Fermi level.", "The resistivity times λ is 405 × 10⁻¹⁶ Ω m² along b, 563 along c and 894 along a, with a harmonic mean of 559.", "A check of the slopes at some points suggests that the interpolation makes the plasma frequency about 6% too low.", "In this method it has few carriers, whose number rests on a slight overlap of the bands, so these figures are only rough.", "The remaining notes are on the crystal's structure and ground state.", "The ground state's bands, in r²SCAN+rVV10, touch or overlap only slightly, and that functional can close a real gap."]}, "run_times": {"this_property": ["r²SCAN+rVV10 single point with band energies, 23 runs (12 atoms, 64 k-points): from 13 s (bands at 55 k-points) to 2.7 min (bands at 1,601 k-points) on 16 vCPUs (AMD EPYC), summing to 30 min.", "BoltzTraP2, band interpolation and Boltzmann transport, 5 runs (12 atoms, 7 bands): from 3 s (55 irreducible k-points) to 16 s (1,792 irreducible k-points) on 4 vCPUs (AMD EPYC), summing to 32 s.", "BoltzTraP2, band interpolation and Boltzmann transport, 2 runs (12 atoms, 7 bands): 1.7 min (4,800 irreducible k-points) and 10 min (12,810 irreducible k-points) on 32 vCPUs.", "Together these used 14 vCPU-hours."]}}